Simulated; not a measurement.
{"formula": "RaBe3O4", "space_group": "P-62c", "property": "refractive index and optical absorption", "method": {"name": "r²SCAN by independent particles, moved to HSE06's gap, without excitons, local fields, phonons or spin–orbit coupling", "program": "dft", "known_error": "In our tests on 54 crystals with direct gaps over 1.2 eV, it missed the refractive index measured below the gap by 3% on average, while Abbe numbers were about a quarter too high, and absorption near the edge was often only half the measured."}, "notes": ["The onsets rest on HSE06's gap, which is too narrow in such oxides, and leave out excitons, which lower a real edge and so take back some of that error: little of it in MgO, and more than all of it in cubic Li₂O.", "The remaining notes are on the crystal's structure and ground state.", "Nearly all the compounds of Ra from which the hull is built are copies of like elements' compounds, so a missing competing phase is likelier than usual.", "The gap in r²SCAN is typically 20 to 30% too narrow, by our tests.", "With spin–orbit coupling a gap in r²SCAN is usually too narrow, so it needn't be nearer the real one than the gap without."], "caution": "Some of these results are doubtful; see the notes after them.", "structure": {"cell": {"a": 4.69, "c": 9.409}, "sites": [["Ra", "2c", "1/3", "2/3", 0.25], ["Be", "2a", 0, 0, 0], ["Be", "4f", "1/3", "2/3", 0.5704], ["O", "2d", "2/3", "1/3", 0.25], ["O", "6g", 0.332, 0, 0]], "relaxed_in": "r²SCAN", "starting_structure": "a guess, made by putting other elements into another crystal's structure, with its cell estimated from like compounds, by learned potentials and a fit to DFT's volumes"}, "values": {"refractive_index_at_long_wavelengths": 1.78, "electronic_permittivity": 3.15, "refractive_index_at_589_nm": 1.79, "refractive_index_at_589_nm_by_polarisation": {"across c": 1.79, "along c": 1.8}, "birefringence_at_long_wavelengths": 0.011, "birefringence_at_589_nm": 0.01, "abbe_number": 61, "onset_of_direct_absorption_at_1_per_μm_eV": 6.09, "onset_above_band_gap_eV": 0.84, "onset_of_direct_absorption_at_10_per_μm_eV": 6.54, "direct_absorption_at_589_nm_per_μm": 0, "efficiency_of_an_ideal_solar_cell_0.5_μm_thick_by_direct_absorption_percent": 0.0}, "ground_state": {"method": "r²SCAN", "program": "dft", "energy_above_hull_meV_per_atom": 10, "magnetic_order": "none"}, "notes_on_the_results": {"notes": ["Every transition is moved up by 1.06 eV, which makes the least direct gap 5.59 eV, as in HSE06. The band gap in HSE06 is 5.25 eV, and without phonons nothing is absorbed between the two.", "The transition across r²SCAN's least direct gap, at Γ, is forbidden or nearly so: its Kane energy 2|p|²/m is under 0.01 eV. The first transition at that point whose mean Kane energy is 1 eV or more lies 0.48 eV higher.", "Direct absorption that is under 1 per μm, but can still matter in a thick piece, begins at the least direct gap of 5.59 eV.", "Some polarisation reaches 1 per μm at 6.08 eV, and at 6.34 eV all of them do, a spread of 0.26 eV. By axis, it is first reached at 6.08 eV across c and 6.34 eV along c.", "Up to 13 eV, the mean ε₂, smoothed by 0.1 eV, has peaks of 1.6 at 7.2 eV, 2.9 at 9.7 eV and 4.5 at 11.1 eV.", "Spin–orbit coupling, which is left out, narrows the least direct gap by 0.14 eV, and may move the onsets by as much."]}, "run_times": {"this_property": ["HSE06 single point with band energies (16 atoms, 32 k-points, bands at 2 k-points): 21 s on 16 vCPUs (Intel Xeon).", "r²SCAN single point with independent-particle optics, 2 runs (16 atoms, 108 k-points): 18 s (1 k-point for the optics, 38 empty bands) and 6.9 min (53 empty bands, k·p interpolation between the k-points) on 4 vCPUs (Intel Xeon).", "Together these used 34 vCPU-minutes."]}}